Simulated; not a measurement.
{"formula": "MgGa6Al2", "space_group": "C2/c", "property": "orbital make-up of the electronic states", "method": {"name": "r²SCAN, with Löwdin's projections of the states", "program": "our DFT code", "known_error": "In our tests on 61 crystals, our DFT code and VASP agreed within 0.05 eV on a centre and 1 point on a share nine times in ten, but another choice of orbitals often changes a share by 10 to 60% of itself, and typically moves a centre by 0.1 eV, or by 0.3 for an early metal's d and 0.7 for a metal's p."}, "notes": ["Our DFT code projects the states on free atoms' orbitals, made orthogonal by Löwdin's method, and our own script averages over energy, so counts and shares are approximate.", "A shell's centre is the mean energy of the middle 80% of its filled states, over all its element's atoms, and its marks are the means around their 10% and 90% points. Its count includes its share of the bonds, so a formally empty shell has one too.", "Energies are from the Fermi level, and states are counted down to −17 eV. A shell may have gaps between its marks, so its centre is a mean and needn't be a level. Weight in a distant band can pull a mark far out, and the centre too.", "Densities of states are of both spins, and are converged to about 5%, except beside narrow peaks and in dips. Those at the Fermi level are averaged over about 0.1 eV, so beside a steep edge they take in its tail.", "The rest of the states lies in shells that aren't named, such as most elements' outer s, or in no orbital, as between the atoms. Most metals' empty p shells aren't projected on, so their neighbours' counts and shares take in part of that weight."], "values": {"filled_shells": {"Ga 4s": {"electrons_per_atom": 1.1, "centre_eV": -6.19, "lower_mark_eV": -10.2, "upper_mark_eV": -1.7}, "Ga 4p": {"electrons_per_atom": 2.2, "centre_eV": -3.81, "lower_mark_eV": -8.7, "upper_mark_eV": -0.7}, "Al 3p": {"electrons_per_atom": 1.9, "centre_eV": -4.61, "lower_mark_eV": -9.4, "upper_mark_eV": -1.0}}, "states_at_the_fermi_level_per_eV_per_atom": 0.28, "mean_states_per_eV_per_atom_in_ranges_from_the_fermi_level": {"−1.5 to 0 eV": 0.34, "−0.3 to 0 eV": 0.29, "0 to 0.3 eV": 0.3, "0 to 1.5 eV": 0.36}, "shares_at_the_fermi_level_percent": {"Ga 4p": 58, "Ga 4s": 16, "Al 3p": 13, "the rest": 13}, "states_at_the_fermi_level_per_eV_per_atom_of_its_element": {"Ga 4s": 0.069, "Ga 4p": 0.24, "Al 3p": 0.16}}, "structure": {"cell": {"a": 11.17, "b": 11.769, "c": 5.562, "beta": 116.19}, "sites": [["Mg", "4e", 0, 0.1497, 0.25], ["Ga", "8f", 0.0166, 0.3826, 0.5314], ["Ga", "8f", 0.1234, 0.0997, 0.8623], ["Ga", "8f", 0.2586, 0.2304, 0.2683], ["Al", "8f", 0.2071, 0.4485, 0.359]], "relaxed_in": "r²SCAN", "starting_structure": "a calculated one from the Alexandria database"}, "ground_state": {"method": "r²SCAN", "program": "our DFT code", "energy_above_hull_meV_per_atom": 90, "magnetic_order": "none"}, "notes_on_the_results": {"notes": ["Within 1.5 eV of the Fermi level the density of states, per eV and atom and averaged over about 0.1 eV, is highest (0.41) at +0.75 eV. Within 1.5 eV of the Fermi level it is lowest (0.28) at the Fermi level."]}, "run_times": {"this_property": ["Our DFT code, r²SCAN single point with density of states (18 atoms, 175 k-points, 1,053-point k-mesh for the density of states): 1.7 min on 16 vCPUs (Intel Xeon)."]}}